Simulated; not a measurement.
{"formula": "Tl2BiF5", "space_group": "Immm", "property": "refractive index and optical absorption", "method": {"name": "r²SCAN with spin–orbit coupling, by independent particles, with the shift that would give HSE06's gap without the coupling, and without excitons, local fields or phonons", "program": "dft", "known_error": "In our tests it missed 15 measured gaps of compounds of Tl, Pb or Bi by 0.4 eV on average, mostly too low, and eight refractive indices were 4% too high."}, "notes": ["Each transition is smeared by 0.1 eV, which limits how well an onset is placed.", "In our tests on five halides of Tl or Pb, HSE06's gap with the coupling was 0.4 to 1.0 eV narrower than the measured one.", "The remaining notes are on the crystal's structure and ground state.", "Without spin–orbit coupling, the gap in r²SCAN of a compound of Pb, Bi or Po can be far wider than the real one, as it is in PbTe and Bi₂Te₃.", "With spin–orbit coupling a gap in r²SCAN is usually too narrow, so it needn't be nearer the real one than the gap without."], "values": {"refractive_index_at_long_wavelengths": 1.83, "electronic_permittivity": 3.37, "refractive_index_at_589_nm": 1.89, "refractive_index_at_589_nm_by_polarisation": {"along a": 1.89, "along b": 1.85, "along c": 1.93}, "birefringence_at_long_wavelengths": 0.072, "birefringence_at_589_nm": 0.083, "abbe_number": 20, "onset_of_direct_absorption_at_1_per_μm_eV": 3.93, "onset_above_band_gap_eV": 0.0, "onset_of_direct_absorption_at_10_per_μm_eV": 4.02, "direct_absorption_at_589_nm_per_μm": 0, "efficiency_of_an_ideal_solar_cell_0.5_μm_thick_by_direct_absorption_percent": 0.1}, "structure": {"cell": {"a": 4.571, "b": 6.358, "c": 11.631}, "sites": [["Tl", "4i", 0, 0, 0.3357], ["Bi", "2a", 0, 0, 0], ["F", "2b", 0, 0.5, 0.5], ["F", "8l", 0, 0.2359, 0.1452]], "relaxed_in": "r²SCAN", "starting_structure": "a calculated one from the Alexandria database"}, "ground_state": {"method": "r²SCAN", "program": "dft", "energy_above_hull_meV_per_atom": 50, "magnetic_order": "none"}, "notes_on_the_results": {"notes": ["Every transition is moved up by 0.66 eV, which without the coupling would make the least direct gap 4.74 eV, as in HSE06. The coupling narrows r²SCAN's least direct gap by 0.81 eV, to 3.27 eV, which the shift makes 3.93 eV. The band gap is taken as 3.93 eV too, since the change in r²SCAN's would leave the one in HSE06 at 3.95 eV, above that direct gap.", "Up to 11 eV, the mean ε₂, smoothed by 0.1 eV, has peaks of 1.3 at 4.2 eV, 5.8 at 5.6 eV and 4.4 at 7.5 eV.", "Without the coupling, by the same functional and shift, absorption would reach 1 per μm at 4.74 eV, which is 0.06 eV above its band gap of 4.68 eV; the index at 589 nm would be 1.85; the Abbe number would be 24.7; a film's efficiency would be 0.0%.", "The remaining notes are on the crystal's structure and ground state.", "The crystal's relaxation began in space group P-1 with 8 atoms in the primitive cell, and ended within 0.03 Å of the higher symmetry of space group Immm.", "Another structure of this formula, one from Alexandria in space group Pnma, lies 35 meV per atom below the crystal."]}, "run_times": {"this_property": ["r²SCAN single point, 2 runs (8 atoms): 4 s (48 k-points) and 23 s (240 k-points) on 4 vCPUs.", "HSE06 single point with band energies (8 atoms, 36 k-points, bands at 5 k-points): 14 s on 16 vCPUs (Intel Xeon).", "r²SCAN+SOC single point with band energies (8 atoms, 48 k-points, with a search for the band edges over many further k-points): 17 s on 16 vCPUs (Intel Xeon).", "r²SCAN+SOC single point with independent-particle optics (8 atoms, 135 k-points, 3,645-point k-mesh for the optics, 66 empty bands): 42 min on 16 vCPUs (Intel Xeon).", "r²SCAN single point with independent-particle optics (8 atoms, 135 k-points, 3,645-point k-mesh for the optics, 33 empty bands): 2.5 min on 16 vCPUs (Intel Xeon).", "r²SCAN single point with independent-particle optics (8 atoms, 96 k-points, 33 empty bands, k·p interpolation between the k-points): 4.1 min on 4 vCPUs (Intel Xeon).", "Together these used 12 vCPU-hours."]}}